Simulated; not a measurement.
{"property": "capture of carriers at a defect's level", "host": "zinc-blende GaAs", "formula": "GaAs", "space_group": "F-43m", "defect": "N on a site of As next to a vacancy of As", "symbol": "N_As–v_As", "level": "(0/-1)", "series": ["Capture at the levels of N_As–v_As in zinc-blende GaAs", "Capture at the (0/-1) level of N_As in zinc-blende GaAs, alone and with a neighbouring defect", "Capture at the (0/-1) level of v_As in zinc-blende GaAs, alone and with a neighbouring defect"], "method": "Every value is calculated by DFT, and not measured, in our plane-wave PAW DFT code. Each is under its method's name: the screened hybrid HSE06; DD-r²SCAN, which is r²SCAN with a share of 1/ε∞ = 0.086 of unscreened exact exchange; the middle-range hybrid HISS; or plain r²SCAN, whose gap is too narrow. The cell has 216 sites, on r²SCAN's lattice, with one mean-value k-point and smooth cutoffs centred on 480 eV (HSE06 and HISS) and 510 eV (DD-r²SCAN and r²SCAN). The defect's runs and the band edges take large frozen cores for As. Each charge's start came from a search of many sites, shapes and spins in r²SCAN and HSE06, on an earlier build. HSE06 relaxed those starts. To find two states that a downhill path joins, one charge's structure is then given the other charge and relaxed. Each method relaxed both states at those spins, and followed each along the line through the minima, with closed shells kept unpolarised. Lower electronic states were searched for at both minima's structures, and not at the other points. The points take a looser SCF tolerance than the default, which moved a test's energy by under 0.2 meV. Where the carrier leaves its orbital on the defect, the difference of the two curves is extended as a straight line. Levels have Kumagai and Oba's correction (Phys. Rev. B 89, 195205), and count from that method's own band edges. The ions beyond the cell are added, as a second vibration that a point charge displaces, to the relaxation energies, Huang–Rhys factors, light, barriers and cross-sections. Cross-sections follow Alkauskas, Yan and Van de Walle (Phys. Rev. B 90, 075202), on each method's anharmonic curves. All take HSE06's electron–phonon coupling with the bands within 26 meV of the edge, uncorrected for the cell's charge, and a point charge's Sommerfeld factor at HSE06's harmonic mean mass. That analysis is by our own code. There is no spin–orbit coupling, dispersion term, vibrational entropy or narrowing of the gap by vibrations.", "lab_check": {"result": "This kind missed most of the marks that were set before it was compared with measurements. Only its levels passed. The figures are HSE06's, mostly for Si, Ge and GaN, and no gate oxide or silicon nitride was checked.", "levels": "Passed in HSE06 and DD-r²SCAN, and missed in the other two. 55 of 57 were found, and missed by 0.13 eV on average (10% of the gap), and by up to 0.67. DD-r²SCAN's missed by 0.13, HISS's by 0.18 and r²SCAN's by 0.28. Differences within a host missed by 0.14 eV, which is 90% of their mean size, though those over 0.2 eV had the right sign in 93% of pairs. The only three in oxides (Ga₂O₃ and ZnO) were all about 0.4 eV too shallow (34 to 71% of their depth). HSE06's gaps of GaN and AlN are 8% too narrow, and the other hybrids' 5 to 16% too wide. Oxides' gaps may be further off.", "relaxation_energies": "Missed. 20 were too large by 0.17 eV on average (53% of the measured mean), as an offset and not a factor, and the other hybrids' were larger still. In GaN about 0.07 eV of that comes from how the measured ones are defined. Changes within a host were good to 28%, and those over 0.1 eV had the right sign in 96% of pairs. Ten phonon energies were 37% too low, largely as they leave out the ions beyond the cell.", "light": "Missed. All 16 energies were too low, by 0.45 eV on average (17%; DD-r²SCAN's missed by 12% and HISS's by 11%) and by up to 1.3 in ZnO, though changes over 0.2 eV within a host all had the right sign. Ten widths in GaN were within 11% on average, but their order was unreliable.", "cross_sections": "Missed badly. 30 of 44 got a value. The 16 that release under three times their relaxation energy were off by a median factor of 10, and by up to 10⁵. The other 14 were off by a median factor of about 6,000, and by up to 10¹⁰ or more, nearly all too low, as were all 7 at attractive centres.", "barriers": "Missed. The cross-sections' own had a value for only 11, which missed by 0.02 eV on average, or as much as their size. Of the 16 classical barriers on the curves, 8 were under 0.1 eV, and the rest were 0.12 to 2.3 eV. So a high barrier or a small cross-section here doesn't show that the real capture is slow."}, "known_error": "A random sample, of 69 levels of 25 defects, was repeated in HSE06 in a cell about twice as large, at one k-point. In gaps over 2 eV the levels moved by 0.3% of the gap on average, the relaxation energies by 1.5% of their mean and the barriers by 5% of theirs. In narrower gaps those were 1.3%, 7% and 27%, the last mostly in a few cases. Cross-sections typically moved under twofold, but at worst by over 10⁵ (in Ge). By the later, fuller set of those repeats, about one in nine distances between the minima, and one in seven Huang–Rhys factors, moved by 10% or more. Searching 26 crossings in all coordinates changed their barriers by about 20% of their mean, and lowered 5 by over 0.1 eV. In a small cell, VASP's HSE06 repeated 172 sums of the two relaxation energies to 0.3% of their mean in the wider gaps, and to 0.5% in the narrower. In one more it ended in another electronic state, and was 55% higher. A barrier that rests on an extended curve is rough. Searching 61 defects again, with three times the random moves, found a lower state at 7 of their 183 stable charges (4%).", "definitions": "Q is the mass-weighted distance along the straight line from the higher charge's minimum (x = 0) to the lower's (x = 1). A charge's relaxation energy is its energy at the other's structure above its own minimum. Its phonon energy is from the cell's curvature along Q about that minimum, and its Huang–Rhys factor counts the phonons in its relaxation. A barrier on the curves is the least classical energy at which the two states meet, with the carrier at its band's edge. Tunnelling or a crossing off the line can make a real activation energy far lower, and a repulsive centre's field adds to it. Marcus's is (released − λ)²/4λ, for the mean relaxation energy λ, where the two are within twofold. A capture is inverted if it releases more than the final charge's relaxation energy. Light's energies are vertical ones, between the level and that band's edge. They're given where they lie in the gap and both charges keep the carrier on the defect, and don't show that it glows. A width is at half height, for a Gaussian. It takes one vibration along the line for all those in the cell, and so is narrower than they would give wherever soft and stiff ones both take part. A cross-section is for direct capture by many phonons alone, into one final structure, and is the coefficient over √(3kT/m), with the density-of-states mass. It leaves out capture through excited or hydrogen-like states, other vibrations, Auger capture and light, so a real one can be far larger. The carrier is taken to be in its band, though many oxides trap holes by themselves. A host's atom between the sites, with an empty site beside it, has sometimes just swung aside by about 1 Å, with its bonds whole. A small v is a vacancy.", "notes_with_values_in_HSE06_unless_they_name_another_method": ["Some of these results are doubtful; see the notes after them."], "band_gap_eV": {"HSE06": 1.35, "DD-r²SCAN": 1.35, "HISS": 1.72, "r²SCAN": 0.96}, "level_above_valence_band_eV": {"HSE06": 0.68, "DD-r²SCAN": 0.74, "HISS": 1.02, "r²SCAN": 0.49}, "distance_between_the_minima_u½Å": {"HSE06": 10.44, "DD-r²SCAN": 10.45, "HISS": 10.46, "r²SCAN": 10.26}, "longest_move_of_an_atom_Å": {"HSE06": 0.94, "DD-r²SCAN": 0.95, "HISS": 0.95, "r²SCAN": 0.93}, "part_of_each_relaxation_energy_from_ions_beyond_the_cell_eV": 0.01, "states": [{"charge": 0, "net_spin_μB": 1, "structure_in_HSE06": "One N lies on a 4-fold site of As, with 4 Ga at 2.03 to 2.07 Å. A 4-fold site of As is empty, 4.14 Å from the N. Of the host's other atoms, these have drawn together: Ga–Ga from 4.01 to 2.86 Å.", "relaxation_is_a_rough_one_from_an_extended_curve_in": "HSE06, DD-r²SCAN and r²SCAN", "relaxation_energy_eV": {"HSE06": 0.55, "DD-r²SCAN": 0.58, "HISS": 0.78, "r²SCAN": 0.48}, "phonon_energy_meV": {"HSE06": 10, "DD-r²SCAN": 10, "HISS": 11, "r²SCAN": 10}, "Huang_Rhys_factor": {"HSE06": 55.0, "DD-r²SCAN": 55.0, "HISS": 70.0, "r²SCAN": 49.0}}, {"charge": -1, "net_spin_μB": 0, "structure_in_HSE06": "One N lies on a 4-fold site of As, with 4 Ga at 2.03 to 2.10 Å. A 4-fold site of As is empty, 4.07 Å from the N. Of the host's other atoms, these have drawn together: Ga–Ga from 4.01 to 2.86 Å and Ga–Ga from 4.01 to 2.80 Å.", "relaxation_energy_eV": {"HSE06": 0.58, "DD-r²SCAN": 0.55, "HISS": 0.56, "r²SCAN": 0.53}, "phonon_energy_meV": {"HSE06": 13, "DD-r²SCAN": 12, "HISS": 13, "r²SCAN": 12}, "Huang_Rhys_factor": {"HSE06": 45.0, "DD-r²SCAN": 44.0, "HISS": 44.0, "r²SCAN": 43.0}}], "electron_capture": {"reaction": "N_As–v_As(0) + e⁻ → N_As–v_As(-1)", "centre": "neutral", "energy_released_eV": {"HSE06": 0.67, "DD-r²SCAN": 0.61, "HISS": 0.71, "r²SCAN": 0.47}, "barrier_on_the_curves_eV": {"HSE06": 0.02, "DD-r²SCAN": 0.01, "HISS": 0.07, "r²SCAN": 0.01}, "Marcus's_barrier_eV": {"HSE06": 0.0, "DD-r²SCAN": 0.0, "HISS": 0.0, "r²SCAN": 0.0}, "emitted_light_eV": {"HSE06": 0.09, "DD-r²SCAN": 0.06, "HISS": 0.14}, "its_width_at_0_K_eV": {"HISS": 0.1}, "absorbed_light_that_frees_the_carrier_eV": {"HISS": 1.49}, "no_cross_section": "No usable electron–phonon coupling was obtained."}, "hole_capture": {"reaction": "N_As–v_As(-1) + h⁺ → N_As–v_As(0)", "centre": "attractive", "energy_released_eV": {"HSE06": 0.68, "DD-r²SCAN": 0.74, "HISS": 1.02, "r²SCAN": 0.49}, "barrier_rests_on_an_extended_curve_in": "HSE06, DD-r²SCAN, HISS and r²SCAN", "barrier_on_the_curves_eV": {"HSE06": 0.04, "DD-r²SCAN": 0.05, "HISS": 0.12, "r²SCAN": 0.0}, "Marcus's_barrier_eV": {"HSE06": 0.01, "DD-r²SCAN": 0.01, "HISS": 0.04, "r²SCAN": 0.0}, "emitted_light_eV": {"HISS": 0.23}, "its_width_at_0_K_eV": {"HISS": 0.11}, "absorbed_light_that_frees_the_carrier_eV": {"HSE06": 1.26, "DD-r²SCAN": 1.29, "HISS": 1.58}, "doubts_on_the_cross_section": "A value over 7.3e-14 cm² passes what s-wave scattering allows at 300 K, so it only shows that the capture is very fast.", "direct_multiphonon_cross_section_at_300_K_cm²": {"HSE06": 6.4e-14, "DD-r²SCAN": 3.5e-14, "HISS": 4.5e-15, "r²SCAN": 1.9e-13}, "its_range_among_the_hybrids_in_decades": 1.2, "in_HSE06": {"coupling_eV_per_u½Å": 0.0055, "coupling_taken_at": "N_As–v_As(0)", "Sommerfeld_factor_at_300_K": 4.5, "coefficient_at_300_K_cm³_per_s": 9.9e-07, "cross_section_cm²": {"150 K": 6.6e-14, "450 K": 5.5e-14}, "its_activation_energy_near_300_K_eV": -0.01}}, "agreement_between_methods": {"the_level_lies": {"in the gap's upper half": "HSE06, DD-r²SCAN, HISS and r²SCAN"}, "the_lower_barrier_on_the_curves_is": {"neither, within 0.05 eV or both too high": "HSE06, DD-r²SCAN and r²SCAN", "the electron's": "HISS"}, "the_electron's_capture_is": {"inverted": "HSE06, DD-r²SCAN and HISS", "not inverted": "r²SCAN"}, "the_hole's_capture_is": {"inverted": "HSE06, DD-r²SCAN, HISS and r²SCAN"}, "range_of_λ_among_the_hybrids_as_percent_of_its_mean": 18}, "atoms_in_HSE06": {"orbital_that_takes_the_carrier": "By Löwdin's projections at x = 0.5 and one k-point, which can make like atoms differ, it has 25% on Ga6 (mostly p), 11% on Ga7 (mostly p) and 6% on As2 (mostly p), and 10% on the half of the atoms that is furthest from the defect.", "bonds_and_near_distances_that_change_most_Å_from_0_to_-1": ["Ga6–Ga7 4.199 → 2.863", "Ga1–Ga7 3.954 → 3.504", "Ga4–Ga7 4.043 → 3.614", "Ga7–As3 2.416 → 2.756", "Ga6–As1 2.564 → 2.717", "Ga6–Ga4 4.117 → 4.009", "As4–Ga7 2.408 → 2.499", "Ga1–Ga4 2.861 → 2.798", "Ga8–As5 2.456 → 2.509"], "shortest_distances_between_a_vacancy's_neighbours_Å": ["Ga–Ga 2.86 → 2.80 (4.01 in the perfect crystal)", "Ga–Ga 4.20 → 2.86 (4.01 in the perfect crystal)", "Ga–Ga 3.65 → 3.71 (4.01 in the perfect crystal)", "Ga–Ga 3.95 → 3.50 (4.01 in the perfect crystal)", "Ga–Ga 4.04 → 3.61 (4.01 in the perfect crystal)", "Ga–Ga 4.12 → 4.01 (4.01 in the perfect crystal)"], "columns": "atom | place at x = 0, in Å from the defect's middle | move to x = 1, in Å | moments at x = 0 and 1, in μB | Bader charges likewise", "nearest_atoms": ["N1 | 0.01 1.47 1.46 | 0.05 -0.01 -0.10 | 0.08 0.00 | -1.55 -1.55", "Ga1 | 0.95 -2.77 -0.46 | 0.02 -0.15 -0.03 | 0.03 0.00 | 0.54 0.56", "Ga2 | -1.20 2.61 2.62 | 0.03 -0.04 -0.08 | 0.01 0.00 | 1.03 1.04", "Ga3 | 1.15 2.62 0.23 | 0.10 0.04 -0.02 | 0.01 0.00 | 1.04 1.02", "Ga4 | -1.04 -2.87 -2.52 | 0.04 -0.08 0.04 | 0.04 0.00 | 0.56 0.57", "Ga5 | 1.19 0.19 2.55 | 0.00 -0.01 -0.06 | 0.01 0.00 | 1.02 1.02", "Ga6 | -1.05 0.20 0.21 | 0.21 0.09 -0.35 | 0.36 0.00 | 0.73 0.73", "Ga7 | 1.59 0.16 -3.05 | -0.61 -0.09 0.71 | 0.01 0.00 | 0.73 0.56", "As1 | -2.74 -1.37 1.34 | 0.15 0.05 -0.15 | 0.07 0.00 | -0.81 -0.80", "As2 | -2.73 1.34 -1.35 | -0.04 0.06 -0.04 | 0.07 0.00 | -0.81 -0.83", "As3 | 2.82 -1.50 -4.30 | -0.23 0.14 0.25 | 0.00 0.00 | -0.81 -0.78", "As4 | -0.06 1.40 -4.29 | 0.02 -0.02 0.09 | 0.00 0.00 | -0.81 -0.81", "Ga8 | 4.24 -0.04 -5.71 | -0.14 -0.04 0.14 | 0.00 0.00 | 0.80 0.80", "As5 | 5.65 -1.47 -7.13 | -0.06 0.03 0.07 | 0.00 0.00 | -0.81 -0.81"]}, "curves_in_HSE06": {"columns": "x | Q in u½Å | the cell's energy in eV above its own minimum, of N_As–v_As(0) | of N_As–v_As(-1). Brackets mark a point that the curve leaves out, as one charge's electrons are changing their state there or before it, and a dash one that wasn't obtained.", "points": ["-1.23 | -12.80 | 2.525 | (3.318)", "-0.91 | -9.48 | 1.391 | 2.206", "-0.62 | -6.48 | 0.627 | 1.407", "-0.32 | -3.32 | 0.150 | 0.865", "0.00 | 0.00 | 0.000 | 0.565", "0.12 | 1.30 | 0.018 | 0.483", "0.25 | 2.61 | 0.064 | 0.405", "0.38 | 3.91 | 0.129 | 0.326", "0.50 | 5.22 | 0.203 | 0.244", "0.62 | 6.52 | 0.280 | 0.162", "0.75 | 7.83 | 0.357 | 0.085", "0.88 | 9.13 | 0.435 | 0.025", "1.00 | 10.44 | (0.514) | 0.000", "1.31 | 13.64 | (0.909) | 0.294", "1.42 | 14.78 | (1.269) | 0.646", "1.56 | 16.24 | – | 1.478", "1.67 | 17.46 | – | 2.697"]}, "host_crystal": {"primitive_cell_Å": ["2.8340 -2.8341 0.0000", "-2.8340 0.0000 -2.8340", "2.8340 2.8341 0.0000"], "supercell_matrix": [[3, 6, 3], [3, 0, 3], [3, 0, -3]], "nearest_image_Å": 17, "means_over_directions_in_r²SCAN": {"optical_permittivity": 11.67, "static_permittivity": 13.6, "mean_longitudinal_optical_phonon_meV": 36}, "masses_of_one_band_and_valley_in_HSE06": {"electron": {"density_of_states": 0.061, "harmonic_mean": 0.061}, "hole": {"density_of_states": 0.58, "harmonic_mean": 0.13}}}, "notes_on_the_results": {"notes_with_values_in_HSE06_unless_they_name_another_method": ["This N_As–v_As(0) lies 0.09 eV above the lowest that was found at that charge, though at one k-point that may only reflect how it's turned. The level between the two charges' lowest states is at 0.77 eV from the valence band's edge.", "N_As–v_As(0) is never the lowest charge (a negative U), by at least 0.02 eV: +1 and -1 are equal at 0.79 eV from the valence band's edge.", "In HSE06, DD-r²SCAN, HISS and r²SCAN an atom moves by over 0.6 Å, so one straight vibration describes the change only roughly.", "In this host bonds that should be equal can come out slightly unequal. "]}, "run_times": ["HSE06 relaxation and search for lower electronic states in our DFT code, 3 runs (215 atoms): 43 to 69 s each on one H100.", "HSE06 in our DFT code: both charges' relaxations, the points of both curves, and the searches for lower electronic states (215 atoms): 532 s on one H100.", "HSE06 relaxation of the perfect supercell, and band edges in the primitive cell, in our DFT code (216 atoms): 14 s on one H200.", "HSE06 electron–phonon couplings with the band edges in our DFT code (215 atoms): 497 s on one H100.", "DD-r²SCAN in our DFT code: both charges' relaxations, the points of both curves, and the searches for lower electronic states (215 atoms): 586 s on one H100.", "DD-r²SCAN relaxation of the perfect supercell, and band edges in the primitive cell, in our DFT code (216 atoms): 17 s on one H100.", "HISS in our DFT code: both charges' relaxations, the points of both curves, and the searches for lower electronic states (215 atoms): 599 s on one H100.", "HISS relaxation of the perfect supercell, and band edges in the primitive cell, in our DFT code (216 atoms): 37 s on one H100.", "r²SCAN in our DFT code: both charges' relaxations, the points of both curves, and the searches for lower electronic states (215 atoms): 4,256 s on 32 vCPUs (Intel Xeon 6975P-C).", "r²SCAN relaxation of the perfect supercell, and band edges in the primitive cell, in our DFT code (216 atoms): 69 s on 32 vCPUs (AMD EPYC 9755)."]}